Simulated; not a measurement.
{"formula": "Ta3Nb4Mo4", "space_group": "C2/m", "property": "optical response and colour of a metal", "method": {"name": "r²SCAN", "program": "dft", "known_error": "In our tests on 21 metals, its reflectance near 633 nm missed the measured one by 4 percentage points in the median, but by 19 to 28 in copper, TiN and AuAl₂, and in an earlier test by 38 in VN."}, "notes": ["The spectrum is that of independent particles, without local fields or spin–orbit coupling. The free electrons' damping isn't calculated, but taken as 0.1 eV. The transitions between bands are smeared by 0.1 eV, and their lifetimes, which would smooth peaks and dips, are left out.", "A reflectance is a flat surface's at normal incidence, and the colour is that of its mirror reflection in daylight. They and ε are means over polarisations. The film is free-standing and has that mean ε, and the sunlight is AM1.5G. The sphere is far smaller than the wavelength, and a value for a range is a mean over photon energy.", "The lowest plasmon is taken as the first energy at which ε₁ rises through zero with an ε₂ under 2, or under 5 if that zero is sharp. The strongest peak of energy loss can lie far higher. Over 8 eV ε₁ often grazes zero, so the plasmon can be many eV wide, and another zero could have counted. Its energy hasn't been tested against measurement."], "values": {"unscreened_plasma_energy_of_free_electrons_eV": 6.13, "least_unscreened_plasma_energy_over_polarisations_eV": 5.65, "polarisation_of_plasmon_and_onset": "in the direction in which the crystal conducts best", "lowest_plasmon_eV": 10.68, "interband_onset_eV": null, "reflectance_percent": {"450 nm": 57, "550 nm": 60, "633 nm": 62, "650 nm": 62}, "permittivity_at_633_nm": {"ε1": -5.3, "ε2": 26}, "interband_ε2": {"0.5 eV": 95, "0.75 eV": 46, "1 eV": 34, "1.25 eV": 27, "1.5 eV": 26, "2 eV": 26, "3 eV": 19, "5 eV": 20}, "plasmonic_quality_−ε1/ε2_at_633_nm": 0.2, "colour_CIELAB": {"L*": 82, "a*": 0, "b*": 3, "C*": 3}, "sunlight_absorbed_by_an_opaque_piece_percent": 32, "daylight_through_a_10_nm_film_percent": 17, "width_of_hyperbolic_range_eV": 0.0, "absorption_of_a_small_sphere_in_water_um2_per_um3": {"400 to 700 nm": 12, "700 to 1350 nm": 4.0}, "mean_interband_ε2_from_800_to_2500_nm": 39}, "structure": {"cell": {"a": 28.771, "b": 4.544, "c": 2.871, "beta": 93.34}, "sites": [["Ta", "2a", 0, 0, 0], ["Ta", "4i", 0.3622, 0, 0.925], ["Nb", "4i", 0.1836, 0, 0.4661], ["Nb", "4i", 0.4533, 0, 0.616], ["Mo", "4i", 0.0921, 0, 0.7215], ["Mo", "4i", 0.2723, 0, 0.182]], "relaxed_in": "r²SCAN", "starting_structure": "a calculated one from the Alexandria database"}, "ground_state": {"method": "r²SCAN", "program": "dft", "energy_above_hull_meV_per_atom": 60, "magnetic_order": "none"}, "notes_on_the_results": {"notes": ["The free electrons' plasma energy is 6.13 eV (6.6 at 15° from c, 6.1 along b and 5.7 at 12° from a). The plasmon is given for light polarised in the direction in which the crystal conducts best. With the transitions between bands, the lowest plasmon lies at 10.68 eV, where that polarisation's ε₁ rises through zero and ε₂, with the free electrons' part, is 1.3.", "For light polarised in the direction in which the crystal conducts best, the ε₂ of the transitions between bands is already over 1 at 0.3 eV, the lowest energy that is looked at, so no onset is given. A clear window, in which it stays under 1 just above the plasmon, is looked for only where the plasmon lies under 5 eV.", "At 633 nm, depending on the polarisation, the reflectance runs from 59 to 64%, a contrast of 5 points.", "The absorption of a small sphere of it in water has no strong, clear peak between 0.5 and 5 eV, but rises to 27 μm² per μm³ by 5 eV. The sphere's plasmon needs ε₁ near −3.5 and a small ε₂.", "From 3.76 eV to 4.60 eV, ε₁ is negative for one polarisation and positive for another. But to count as hyperbolic it has to be larger in size than ε₂ in both, and no such range is 0.05 eV wide. Within that stretch it comes nearest at 3.96 eV, where ε is −1.2 + 16i along c and 1.1 + 18i along a."]}, "run_times": {"this_property": ["r²SCAN single point with independent-particle optics (11 atoms, 320 k-points, 160-point k-mesh for the optics, 187 bands, k·p interpolation between the k-points): 2.8 min on 16 vCPUs (Intel Xeon)."]}}